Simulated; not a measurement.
{"formula": "Fe2RhPt8", "space_group": "C2/m", "property": "magnetic ground state among collinear orders", "method": {"name": "r²SCAN", "program": "dft", "known_error": "On metals of V to Ni other than oxides and halides in our tests, it told rightly whether a magnet has a net moment or is an antiferromagnet in 82 of 96, made strong magnets' net moments 14% too large on average, and gave moments to 13 of 22 that have no magnetic order. Its competing phases and elements may have used any of our builds. Put on one zero, their energies agreed within 0.13 meV per atom in nine of ten, but about one magnetic run in fifty ended in another state."}, "notes": ["The moments are spins alone, and a site's is that within a sphere whose radius is about 0.4 of its atom's shortest bond.", "A label such as Pt1 counts that element's sites, in the structure's order.", "The values with spin–orbit coupling rest on a further run, with no atom moved and the spins started along c. All the others leave it out.", "Moments that are too large can reverse the polarisation's sign, as they do in iron.", "r²SCAN puts the magnetic metals Cr, Fe and Co too low in energy beside many of their compounds, so one that has been made can seem unstable, most of all where that element is among its competing phases.", "In our tests r²SCAN made most magnetic metals' net moments too large, a few by over half. A weak moment can be several times too large, and even a large one may not be real.", "The magnetic orders were compared without spin–orbit coupling, which is strong on Rh, and can change which is lowest."], "caution": "Some of these results are doubtful; see the notes after them.", "values": {"magnetic_order": "ferromagnetic", "kind_of_order_is_decided_in_this_method": true, "net_moment_μB_per_formula_unit": 10.12, "magnetisation_T": 0.73, "site_moments_μB": {"Fe": 3.47, "Rh": 0.74, "Pt1": 0.37, "Pt2": 0.34, "Pt3": 0.38, "Pt4": 0.29}, "spin_polarisation_at_fermi_level_percent": -18, "with_spin_orbit": {"sizes_of_spin_moments_μB": {"Fe": 3.45, "Rh": 0.68, "Pt": 0.31}, "net_spin_moment_μB_per_formula_unit": 9.79}, "without_it_on_the_same_k_points": {"sizes_of_spin_moments_μB": {"Fe": 3.47, "Rh": 0.77, "Pt": 0.35}, "net_spin_moment_μB_per_formula_unit": 10.22}, "list_of_orders": [{"order": "parallel spins", "energy_meV_per_magnetic_atom": 0}, {"order": "spins opposed in none of the Fe–Fe pairs at 2.88 Å, none at 4.66 Å and half at 6.04 Å", "energy_meV_per_magnetic_atom": 16.4}, {"order": "spins opposed in none of the Fe–Fe pairs at 2.88 Å, none at 4.66 Å and all at 6.04 Å", "energy_meV_per_magnetic_atom": 29}, {"order": "spins opposed in none of the Fe–Fe pairs at 2.88 Å, all at 4.66 Å and none at 6.04 Å", "energy_meV_per_magnetic_atom": 46}, {"order": "spins opposed in all of the Fe–Fe pairs at 2.88 Å, none at 4.66 Å and all at 6.04 Å", "energy_meV_per_magnetic_atom": 67}]}, "structure": {"cell": {"a": 14.002, "b": 3.895, "c": 6.196, "beta": 106.33}, "sites": [["Fe", "4i", 0.2751, 0, 0.3535], ["Rh", "2a", 0, 0, 0], ["Pt", "4i", 0.0984, 0, 0.4567], ["Pt", "4i", 0.1814, 0, 0.9144], ["Pt", "4i", 0.3568, 0, 0.799], ["Pt", "4i", 0.4527, 0, 0.2715]], "relaxed_in": "r²SCAN", "starting_structure": "a calculated one from the Alexandria database"}, "ground_state": {"method": "r²SCAN", "program": "dft", "energy_above_hull_meV_per_atom": 38}, "notes_on_the_results": {"notes": ["By their coarse meshes of k-points, the list's energies can be several meV off.", "The polarisation is averaged over about 0.1 eV, and is negative since it favours the minority spin.", "This is the lowest state found from 15 collinear starts. The list's distances and energies, per Fe, are from rougher runs with fewer k-points, on the structure relaxed from parallel spins. With the two compared states relaxed and with the full k-points, the best other state of short period (spins opposed in none of the pairs at 2.88 Å, none at 4.66 Å and all at 6.04 Å) lies 27 meV per Fe higher. An order that turns over less often, as with two layers up and two down, or unevenly, as with one spin in four, lies closer to parallel spins, at +12.9 meV per Fe with the full k-points, but isn't counted as the best other state. The list leaves out further states, from +56 up."]}}